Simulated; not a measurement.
{"formula": "La2Au2Ge3", "space_group": "Cmcm", "property": "plasma frequency and Fermi velocity", "method": {"name": "r²SCAN", "program": "The DFT code and BoltzTraP2 26.3.1", "known_error": "In our tests on 28 metals, its plasma frequencies missed the measured ones by 13% in the median and were mostly too high, most of all in the magnets Fe and FeSn, at 1.7 and 2.6 times the measured."}, "notes": ["BoltzTraP2 interpolated the bands from 2261 irreducible k-points. The sums over the Fermi surface are at 300 K, without spin–orbit coupling. The plasma frequency is Drude's, unscreened. All electrons are taken to have one mean free path λ, which isn't calculated. Correlations that make electrons heavier are left out."], "structure": {"cell": {"a": 4.586, "b": 19.21, "c": 7.12}, "sites": [["La", "4c", 0, 0.0525, 0.25], ["La", "4c", 0, 0.8423, 0.25], ["Au", "8f", 0, 0.3144, 0.5535], ["Ge", "4c", 0, 0.2228, 0.25], ["Ge", "8f", 0, 0.4417, 0.0728]], "relaxed_in": "r²SCAN", "starting_structure": "a calculated one from the Alexandria database"}, "values": {"plasma_frequency_eV": 2.67, "rms_fermi_velocity_1e5_m_per_s": 4.97, "resistivity_times_mean_free_path_1e-16_ohm_m2": 36.3, "lowest_plasma_frequency_eV": 2.1, "highest_plasma_frequency_eV": 3.25, "resistivity_times_mean_free_path_along_best_axis_1e-16_ohm_m2": 25.1, "resistivity_times_mean_free_path_along_worst_axis_1e-16_ohm_m2": 61.0}, "ground_state": {"method": "r²SCAN", "program": "dft", "energy_above_hull_meV_per_atom": 55, "magnetic_order": "none"}, "notes_on_the_results": {"notes": ["The plasma frequency is 3.25 eV along a, 2.53 along c and 2.10 along b, with a root mean square of 2.67. On their own k-mesh, these sums have 0.25 states per eV and atom at the Fermi level.", "The resistivity times λ is 25.1 × 10⁻¹⁶ Ω m² along a, 37.9 along c and 61.0 along b, with a harmonic mean of 36.3."]}, "run_times": {"this_property": ["r²SCAN single point with band energies, 10 runs (14 atoms, 162 k-points): from 19 s (bands at 320 k-points) to 2.5 min (bands at 1,130 k-points) on 16 vCPUs, summing to 8.7 min.", "BoltzTraP2, band interpolation and Boltzmann transport, 5 runs (14 atoms): from 2 s (6 bands, 62 irreducible k-points) to 22 s (7 bands, 2,261 irreducible k-points) on 4 vCPUs (AMD EPYC), summing to 32 s.", "Together these used 2.4 vCPU-hours."]}}